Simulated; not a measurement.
{"molecule": "V(NH2)3", "what": "How triamidovanadium ionises, takes up an electron and breaks into ions, in the gas", "formula": "H6N3V", "ligands": {"NH2": "amido"}, "about": "Each species is calculated as one molecule in vacuum, in its lowest form found. Molecules are chosen to fill series, and some have never been made.", "series": ["The ions of M(NH2)3, in the gas", "The ions of VX3, in the gas", "The ions of V(NH2)ₙ, in the gas", "Ions by the loss of NH2 from M(NH2)3, in the gas", "Ions by the loss of X from VX3, in the gas", "Ions by the loss of NH2 from V(NH2)ₙ, in the gas"], "method": {"program": "PySCF 2.15.1, with density fitting. Our own code converges most of its orbitals, by direct minimisation, moves the atoms, and does some of its sums in a faster order.", "structures": "Relaxed in ωB97X-D3(BJ) and def2-TZVP (def2-SVP on C and H past 12 atoms), with core potentials beyond Kr, and with diffuse s and p functions for an anion. Differences of its forces gave the harmonic vibrations. Hirshfeld's charges and spins rest on spherical, spin-restricted Hartree–Fock atoms in their ground configurations, with fractional fillings.", "search": "A neutral's shapes, conformers and spins were searched with the learned potential OrbMol-v2, and then with DFT. Each ion was relaxed in its likely spins, first in def2-SVP, from the neutral's structure, from forms that the potential proposed and, with up to 8 atoms, from stretched and bent ones. It's the lowest form that any start reached, even if its bonds changed. Other isomers weren't searched for, and may lie lower.", "energies": "Differences of single points on those structures, with all electrons and scalar relativity (X2C), in x2c-TZVPPall with diffuse s, p and d functions (on H, x2c-TZVPall with a diffuse s). Each electronic state is the lowest found in ωB97X-D3(BJ), and the other methods start from it. Open shells are unrestricted, and so is a singlet where that was found to lower it. The main method is ωB97M-V, whose VV10 term is added after convergence, and B2GP-PLYP is a double hybrid. Each species has the spin that is lowest in ωB97M-V, unless all three other functionals put another lower. PBE0, and r²SCAN more so, tend to spread a hole or an extra electron too widely, which makes such ions too stable. An anion counts only if it holds its electron, in ωB97M-V and at its own structure, since the energy of one that doesn't depends on the basis.", "CCSD(T)": "On BHandHLYP's determinant of the same state, in x2c-QZVPPall with diffuse s to f functions (on H, x2c-TZVPPall with diffuse s and p). The empty orbitals are cut to the natural ones with fillings over about 10⁻⁴, and MP2 adds the rest. The valence is correlated, with the outer core of groups 1 to 12 and the filled d shell of groups 13 and 14. It isn't extrapolated to a complete basis.", "shared_terms": "Every method's value includes the same spin–orbit shift, from two-component X2C with Boettger's screening, in a split-valence basis, with 30% exact and 70% non-collinear Slater exchange, whose spin part is scaled where a transition metal's spin would otherwise change. In tests that scaling itself lowered a state by up to 0.14 eV (2% of an ionisation energy), and which states had it isn't recorded. The shift can also miss much of a degenerate level's lowering, which matters most in small radicals of heavy metals. Adiabatic values and thresholds are for 0 K, with the same unscaled zero-point energies. Vertical ones have none. An affinity is positive where the anion lies below the neutral.", "neutrals_whose_search_was_refined_in_PBE0-D3(BJ)_in_dft": ["V(NH2)3", "NH2"]}, "checks_against_measurements": ["On 24 measured vertical ionisation energies of transition metals' compounds (d⁰ and d¹⁰ halides and oxides, metallocenes and two carbonyls), ωB97M-V is off by a mean of 0.22 eV (2.3%), which passes the limit of 5% that was set beforehand, as do its trends. It had no case like this one, so this counts as unchecked.", "On 23 measured adiabatic ionisation energies of transition metals' compounds (small oxides, carbonyls, Cp compounds and three monofluorides), ωB97M-V is off by a mean of 0.22 eV (2.9%), which passes the limit of 5% that was set beforehand, as do its trends. It had no case like this one, so this counts as unchecked.", "On 36 measured adiabatic electron affinities of transition metals' compounds (mostly oxides and carbonyls, with only two halides), ωB97M-V is off by a mean of 0.20 eV (9.8%), which passes the limit of 12% that was set beforehand, as do its trends. It had no case like this one, so this counts as unchecked.", "On 14 measured vertical detachment energies (two thirds of them of metal halides' closed-shell anions), ωB97M-V is off by a mean of 0.13 eV (2.7%), but that is too few to judge. It gave no value for 1 more. Its mean signed error is -2.0%, and its largest is 0.22 eV. Its differences between related molecules are 17% off, and 5 of the 5 that are clearly not zero have the right sign. The other methods' mean errors are PBE0-D3(BJ) 11.1% on 14, r²SCAN-D4 15.0% on 14, B2GP-PLYP-D3(BJ) 5.4% on 14, CCSD(T) 1.2% on 14.", "On 16 measured thresholds of dissociative ionisation (of halomethanes, three hydrides and three carbonyls), ωB97M-V is off by a mean of 0.25 eV (2.1%), which passes the limit of 3% that was set beforehand, as do its trends. It had no case like this one, so this counts as unchecked.", "Vertical affinities and the other thresholds have no check of their own."], "check_of_the_search": "120 of these molecules, of up to 25 atoms, were drawn at random and calculated again from other starts, with twice the search. Of 63 main-group ones, 59 kept their ionisation energies and adiabatic affinity within 0.05 eV (about 0.5% of an ionisation energy), and in 1 a value changed by over 0.2 eV or only one search found the ion. Of 57 with a transition metal, 54 kept their ionisation energies and adiabatic affinity within 0.05 eV (about 0.5% of an ionisation energy), and in none a value changed by over 0.2 eV or only one search found the ion.", "check_in_a_second_code": "Psi4 1.11 repeated ωB97M-V's single points for 56 small molecules drawn at random, from its own first guess and with no search for the electronic state. Of 99 adiabatic ionisation energies and affinities, 88 agree within 0.02 eV (about 0.2% of an ionisation energy, or 1% of an affinity), and 9 differ by over 0.1 eV. In 8 of those Psi4's total energies are the higher, as they would be if it stopped in a higher state. The median difference is 0.3 meV. ", "doubts": ["Some of these results are doubtful; see the notes after them."], "ionisation": {"vertical_ionisation_energy": {"eV": {"ωB97M-V": 7.64, "PBE0-D3(BJ)": 7.51, "r²SCAN-D4": 7.25, "B2GP-PLYP-D3(BJ)": 7.52, "CCSD(T)": 7.57}, "agreement": "They agree on its sign, and span 0.39 eV (5% of ωB97M-V's).", "of_which_eV": {"spin–orbit": 0.0}}, "adiabatic_ionisation_energy": {"eV": {"ωB97M-V": 7.03, "PBE0-D3(BJ)": 6.9, "r²SCAN-D4": 6.61, "B2GP-PLYP-D3(BJ)": 6.7, "CCSD(T)": 6.79}, "agreement": "They agree on its sign, and span 0.42 eV (6% of ωB97M-V's).", "of_which_eV": {"zero-point": 0.06, "spin–orbit": 0.0}}, "the_ion's_relaxation_from_the_neutral's_structure_in_ωB97M-V_eV": -0.67, "the_orbital_that_is_emptied_in_ωB97M-V": {"percent_on": {"V 3d": 82, "V 4s": 12}, "rms_radius_Å": 1.1, "without_that_electron_it_is_a": "doublet"}}, "attachment": {"adiabatic_electron_affinity": {"eV": {"ωB97M-V": 0.51, "PBE0-D3(BJ)": 0.44, "r²SCAN-D4": 0.3, "B2GP-PLYP-D3(BJ)": 0.47, "CCSD(T)": 0.48}, "agreement": "They agree on its sign, and span 0.21 eV (41% of ωB97M-V's).", "of_which_eV": {"zero-point": 0.09, "spin–orbit": 0.0}}, "anion's_vertical_detachment_energy": {"eV": {"ωB97M-V": 0.97, "PBE0-D3(BJ)": 1.0, "r²SCAN-D4": 0.94, "B2GP-PLYP-D3(BJ)": 0.95, "CCSD(T)": 1.04}, "agreement": "They agree on its sign, and span 0.10 eV (10% of ωB97M-V's).", "of_which_eV": {"spin–orbit": 0.0}}, "the_extra_electron's_orbital_in_the_relaxed_anion_in_ωB97M-V": {"percent_on": {"V 3d": 76, "V 4s": 22}, "rms_radius_Å": 1.5, "without_that_electron_it_is_a": "triplet"}, "notes": ["At the neutral's structure, V(NH2)3⁻ isn't bound in these calculations, so no vertical affinity is given."]}, "breaking": {"a_threshold_is": "The least energy that an electron has to bring, for two parts at rest in their lowest forms. An ion can appear later than that, since no barrier or rate of breaking is calculated, and attachment happens only at the molecule's resonances, which aren't calculated either. A negative threshold means that the step gives out energy. To break a bond into neutrals or an ion pair, an electron usually has to excite the molecule first, which can take several eV more than the energy given. Only the breaks that are listed were calculated, and another, such as one within a ligand or the loss of H2 or HX, may need less.", "breaks": [{"parts": [{"species": "V(NH2)2", "name": "diamidovanadium", "spins": {"V(NH2)2": "quartet", "V(NH2)2⁺": "triplet", "V(NH2)2⁻": "quintet"}, "in_ωB97M-V_eV": {"adiabatic ionisation energy": 6.96, "adiabatic electron affinity": 0.23}}, {"species": "NH2", "name": "amino radical", "spins": {"NH2": "doublet", "NH2⁺": "triplet", "NH2⁻": "singlet"}, "in_ωB97M-V_eV": {"adiabatic ionisation energy": 11.11, "adiabatic electron affinity": 0.67}}], "thresholds": [{"bond dissociation energy at 0 K": "V(NH2)3 → V(NH2)2 + NH2", "eV": {"ωB97M-V": 3.4, "PBE0-D3(BJ)": 3.35, "r²SCAN-D4": 3.42, "B2GP-PLYP-D3(BJ)": 3.41, "CCSD(T)": 3.57}, "agreement": "They agree on its sign, and span 0.22 eV (6% of ωB97M-V's).", "of_which_eV": {"zero-point": -0.19, "spin–orbit": 0.0}}, {"dissociative ionisation": "e⁻ + V(NH2)3 → V(NH2)2⁺ + NH2 + 2 e⁻", "eV": {"ωB97M-V": 10.36, "PBE0-D3(BJ)": 10.25, "r²SCAN-D4": 10.14, "B2GP-PLYP-D3(BJ)": 10.29, "CCSD(T)": 10.47}, "agreement": "They agree on its sign, and span 0.33 eV (3% of ωB97M-V's).", "of_which_eV": {"zero-point": -0.15, "spin–orbit": 0.0}, "dissociation_energy_of_V(NH2)3⁺_into_these_in_ωB97M-V_eV": 3.33}, {"dissociative ionisation": "e⁻ + V(NH2)3 → V(NH2)2 + NH2⁺ + 2 e⁻", "eV": {"ωB97M-V": 14.5, "PBE0-D3(BJ)": 14.44, "r²SCAN-D4": 14.5, "B2GP-PLYP-D3(BJ)": 14.49, "CCSD(T)": 14.7}, "agreement": "They agree on its sign, and span 0.26 eV (2% of ωB97M-V's).", "of_which_eV": {"zero-point": -0.26, "spin–orbit": 0.0}, "dissociation_energy_of_V(NH2)3⁺_into_these_in_ωB97M-V_eV": 7.47}, {"dissociative attachment": "e⁻ + V(NH2)3 → V(NH2)2⁻ + NH2", "eV": {"ωB97M-V": 3.17, "PBE0-D3(BJ)": 3.01, "r²SCAN-D4": 3.12, "B2GP-PLYP-D3(BJ)": 3.17, "CCSD(T)": 3.27}, "agreement": "They agree on its sign, and span 0.26 eV (8% of ωB97M-V's).", "of_which_eV": {"zero-point": -0.23, "spin–orbit": 0.0}, "dissociation_energy_of_V(NH2)3⁻_into_these_in_ωB97M-V_eV": 3.68}, {"dissociative attachment": "e⁻ + V(NH2)3 → V(NH2)2 + NH2⁻", "eV": {"ωB97M-V": 2.73, "PBE0-D3(BJ)": 2.81, "r²SCAN-D4": 2.88, "B2GP-PLYP-D3(BJ)": 2.77, "CCSD(T)": 2.85}, "agreement": "They agree on its sign, and span 0.15 eV (5% of ωB97M-V's).", "of_which_eV": {"zero-point": -0.2, "spin–orbit": 0.0}, "dissociation_energy_of_V(NH2)3⁻_into_these_in_ωB97M-V_eV": 3.24}, {"ion pair": "e⁻ + V(NH2)3 → V(NH2)2⁺ + NH2⁻ + e⁻", "eV": {"ωB97M-V": 9.69, "PBE0-D3(BJ)": 9.71, "r²SCAN-D4": 9.61, "B2GP-PLYP-D3(BJ)": 9.65, "CCSD(T)": 9.74}, "agreement": "They agree on its sign, and span 0.13 eV (1% of ωB97M-V's).", "of_which_eV": {"zero-point": -0.16, "spin–orbit": 0.0}}]}], "notes": ["In ωB97M-V the lowest dissociative ionisation here is e⁻ + V(NH2)3 → V(NH2)2⁺ + NH2 + 2 e⁻, at 10.36 eV. It's the lowest in the other methods too.", "In ωB97M-V the lowest dissociative attachment here is e⁻ + V(NH2)3 → V(NH2)2 + NH2⁻, at 2.73 eV. It's the lowest in the other methods too."]}, "structures": [{"species": "V(NH2)3", "spin": "triplet", "⟨S²⟩_in_ωB97M-V": 2.02, "spins_relaxed": ["singlet", "triplet"], "electronic_energies_of_other_low_spins_over_this_one_eV": {"singlet": {"ωB97M-V": 0.41, "PBE0-D3(BJ)": 0.42, "r²SCAN-D4": 0.38, "B2GP-PLYP-D3(BJ)": 0.43, "note": "This is a mixture of spins (⟨S²⟩ is 0.96 in ωB97M-V), so the pure singlet's gap may differ much. It's probably about twice as large."}}, "in_ωB97X-D3(BJ)": {"parts": [{"part": "V", "count": 1, "Hirshfeld_charge_e": 0.47, "Hirshfeld_spin": 1.97}, {"part": "NH2", "count": 1, "distances_Å": {"V–N": 1.865}, "Hirshfeld_charge_e": -0.13, "Hirshfeld_spin": -0.01}, {"part": "NH2", "count": 2, "distances_Å": {"V–N": 1.876}, "Hirshfeld_charge_e": -0.17, "Hirshfeld_spin": 0.02}], "angles_degrees": {"N–V–N": [116, 123]}, "zero_point_energy_eV": 2.03, "atoms_Å": "V 0.000 0.000 0.000; N -1.315 -0.436 1.248; H -2.211 -0.849 1.028; H -1.243 -0.283 2.245; N -0.526 -0.042 -1.800; H -1.163 0.613 -2.234; H -0.039 -0.547 -2.531; N 1.401 1.079 0.627; H 2.384 0.884 0.488; H 1.304 2.041 0.925"}}, {"species": "V(NH2)3⁺", "spin": "doublet", "⟨S²⟩_in_ωB97M-V": 0.78, "spins_relaxed": ["doublet", "quartet"], "starts_relaxed": {"by the learned potential": 32, "by DFT": 3}, "in_ωB97X-D3(BJ)": {"parts": [{"part": "V", "count": 1, "Hirshfeld_charge_e": 0.77, "Hirshfeld_spin": 1.12}, {"part": "NH2", "count": 2, "distances_Å": {"V–N": 1.791}, "Hirshfeld_charge_e": 0.08, "Hirshfeld_spin": -0.06}, {"part": "NH2", "count": 1, "distances_Å": {"V–N": 1.783}, "Hirshfeld_charge_e": 0.06, "Hirshfeld_spin": 0.0}], "angles_degrees": {"N–V–N": [110, 117]}, "zero_point_energy_eV": 2.092, "atoms_Å": "V 0.000 0.000 0.000; N -1.444 -0.149 1.048; H -2.402 -0.292 0.746; H -1.410 0.015 2.052; N -0.495 0.133 -1.708; H -1.002 0.905 -2.129; H -0.291 -0.586 -2.399; N 1.174 1.290 0.407; H 1.623 1.928 -0.241; H 1.389 1.551 1.367"}}, {"species": "V(NH2)3⁻", "spin": "quartet", "⟨S²⟩_in_ωB97M-V": 3.76, "spins_relaxed": ["doublet", "quartet"], "starts_relaxed": {"by the learned potential": 56, "by DFT": 4}, "in_ωB97X-D3(BJ)": {"parts": [{"part": "V", "count": 1, "Hirshfeld_charge_e": 0.1, "Hirshfeld_spin": 2.81}, {"part": "NH2", "count": 3, "distances_Å": {"V–N": 1.984}, "Hirshfeld_charge_e": -0.37, "Hirshfeld_spin": 0.06}], "angles_degrees": {"N–V–N": [120]}, "zero_point_energy_eV": 1.937, "atoms_Å": "V 0.000 0.000 0.000; N 1.961 0.201 0.226; H 2.475 0.106 1.094; H 2.628 0.419 -0.504; N -0.719 -1.331 -1.283; H -0.528 -2.326 -1.282; H -1.341 -1.138 -2.059; N -1.242 1.130 1.058; H -1.973 0.797 1.675; H -1.258 2.142 1.077"}}], "notes_on_the_results": {"doubts": ["The methods disagree on the spin of V(NH2)2⁻: the triplet is lower in ωB97M-V, by up to 0.06 eV. The relaxed V(NH2)2⁻ is taken as the quintet in every method.", "In the reference determinant of CCSD(T), V(NH2)3⁺ at the neutral's structure is a mixture of spins (⟨S²⟩ is 1.21, against 0.75 for a pure doublet), which makes CCSD(T) and B2GP-PLYP-D3(BJ) less sure."]}, "run_times": ["ωB97X-D3(BJ) relaxations of a neutral species, with its vibrations, and its single points in four functionals and with spin–orbit coupling, and its ions at that structure, its Hartree–Fock orbitals and its dipole in small fields, in PySCF, 3 runs (3 to 10 atoms): 36 to 1,613 s each on 4 vCPUs (AMD EPYC).", "CCSD(T) in a quadruple-zeta basis, in PySCF, 5 runs (10 atoms): 523 to 1,070 s each on 16 vCPUs (AMD EPYC, Intel Xeon).", "search over the ions' shapes, conformers and spins, with the learned potential OrbMol-v2, 3 runs (3 to 10 atoms): 16 to 69 s each on 4 vCPUs (AMD EPYC).", "ωB97X-D3(BJ) relaxations of a cation, with its vibrations, and its single points in four functionals and with spin–orbit coupling, in PySCF, 3 runs (3 to 10 atoms): 22 to 971 s each on 4 vCPUs (AMD EPYC).", "ωB97X-D3(BJ) relaxations of an anion, with its vibrations, and its single points in four functionals and with spin–orbit coupling, in PySCF, 3 runs (3 to 10 atoms): 26 to 1,412 s each on 4 vCPUs (AMD EPYC).", "search over shapes, conformers and spins, with the learned potential OrbMol-v2 (7 atoms): 19 s on 4 vCPUs (AMD EPYC).", "CCSD(T) in a quadruple-zeta basis, in PySCF, 6 runs (7 atoms): 127 to 551 s each on 8 vCPUs (AMD EPYC, Intel Xeon).", "CCSD(T) in a quadruple-zeta basis, in PySCF, 3 runs (3 atoms): 9 to 10 s each on 4 vCPUs (AMD EPYC)."]}